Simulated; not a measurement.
{"formula": "NiCo3Se8", "space_group": "C2/m", "property": "Bader charges", "method": {"name": "r²SCAN+rVV10, with Bader's analysis of the density", "program": "our DFT code", "known_error": "In our tests on over 100 crystals, our DFT code's and VASP's mean charges of an element differed by 0.01 e in the median, and by about 0.3 e at most, in perchlorates, where our DFT code's match a calculation with all the electrons."}, "notes": ["A Bader charge is not an oxidation state: in a salt it's usually smaller, and in an alloy it also counts how the atoms share the space.", "Our own script averages the atoms' charges, and gives any maximum of the density on a bond between two like atoms of a non-metal or metalloid to those atoms.", "Electrons between the atoms, as in an electride, count as an atom's unless the density has a maximum there."], "values": {"mean_charges_e": {"Ni": 0.46, "Co": 0.52, "Se": -0.25}, "mean_basin_volumes_Å3": {"Ni": 10.4, "Co": 10.1, "Se": 21.6}}, "structure": {"cell": {"a": 10.162, "b": 6.978, "c": 7.87, "beta": 129.92}, "sites": [["Ni", "2a", 0, 0, 0], ["Co", "2b", 0, 0.5, 0], ["Co", "4f", 0.25, 0.25, 0.5], ["Se", "4i", 0.0476, 0, 0.3382], ["Se", "4i", 0.4543, 0, 0.6647], ["Se", "8j", 0.2039, 0.2523, 0.1669]], "relaxed_in": "r²SCAN+rVV10", "starting_structure": "a calculated one from the Alexandria database"}, "ground_state": {"method": "r²SCAN+rVV10", "program": "our DFT code", "energy_above_hull_meV_per_atom": 33, "magnetic_order": "none"}, "run_times": {"this_property": ["Our DFT code, r²SCAN+rVV10 single point with Bader charges (12 atoms, 392 k-points): 26 s on 16 vCPUs (AMD EPYC)."]}}